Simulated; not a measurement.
{"formula": "MoC3OS2Cl7", "space_group": "Pc", "property": "orbital make-up of the electronic states", "method": {"name": "r²SCAN+U+rVV10 (U = 2.7 eV on Mo), with Löwdin's projections of the states", "program": "our DFT code", "known_error": "In our tests on eleven compounds of Cr to Ni, VASP's U, which acts on other orbitals than our DFT code's, gave the d states 1 to 9 points more of the valence edge, in one made the lowest empty state another band's, and moved the d states' centre up by up to 0.4 eV and the anion's p down by up to 0.6 in the five where those were compared, while another choice of orbitals often changes a share by 10 to 60% of itself."}, "notes": ["Our DFT code projects the states on free atoms' orbitals, made orthogonal by Löwdin's method, and our own script averages over energy, so counts and shares are approximate.", "A shell's centre is the mean energy of the middle 80% of its filled states, over all its element's atoms, and its marks are the means around their 10% and 90% points. Its count includes its share of the bonds, so a formally empty shell has one too.", "What a shell has below the lowest energy that is counted, as in the 2s bands of N, O and F, is left out, so its count can be short.", "Energies are from the valence-band top, and states are counted down to −12 eV. A shell may have gaps between its marks, so its centre is a mean and needn't be a level. Weight in a distant band can pull a mark far out, and the centre too.", "The U lowers the filled states of the shell that it acts on and raises the empty ones, so these figures depend on its size.", "The shares of the highest filled and the lowest empty state are means over any states that are degenerate with them. Those within 0.3 eV can differ, since a flatter band nearby can outweigh that state.", "The rest of the states lies in shells that aren't named, such as most elements' outer s, or in no orbital, as between the atoms. Most metals' empty p shells aren't projected on, so their neighbours' counts and shares take in part of that weight.", "The remaining notes are on the crystal's structure and ground state.", "r²SCAN+U+rVV10 can choose the wrong magnetic order, or give one to a crystal that really has none.", "A U can give moments to a compound with one d electron that really has none, as it does the metal SrVO₃, and VO₂, whose ions really pair."], "caution": "The crystal's structure or ground state is in some doubt; see the notes after the results.", "values": {"filled_shells": {"Mo 4d": {"electrons_per_atom": 3.8, "centre_eV": -3.86, "lower_mark_eV": -4.6, "upper_mark_eV": -1.1}, "C 2p": {"electrons_per_atom": 2.3, "centre_eV": -5.76, "lower_mark_eV": -10.0, "upper_mark_eV": -1.4}, "O 2p": {"electrons_per_atom": 4.4, "centre_eV": -3.95, "lower_mark_eV": -4.6, "upper_mark_eV": -1.9}, "S 3p": {"electrons_per_atom": 3.5, "centre_eV": -4.08, "lower_mark_eV": -7.9, "upper_mark_eV": -1.1}, "Cl 3p": {"electrons_per_atom": 5.2, "centre_eV": -2.4, "lower_mark_eV": -5.4, "upper_mark_eV": -0.8}}, "shares_within_0.3_eV_of_the_valence_band_top_percent": {"Cl 3p": 57, "Mo 4d": 39, "C 2p": 1, "S 3p": 1, "the rest": 2}, "shares_within_0.3_eV_of_the_conduction_band_bottom_percent": {"C 2p": 48, "S 3p": 36, "Cl 3p": 12, "Mo 4d": 1, "the rest": 4}, "shares_of_the_highest_filled_state_percent": {"Cl 3p": 58, "Mo 4d": 39, "S 3p": 1, "the rest": 2}, "shares_of_the_lowest_empty_state_percent": {"C 2p": 49, "S 3p": 34, "Cl 3p": 12, "the rest": 5}, "other_spins_edge_below_the_valence_band_top_eV": 0.41, "other_spins_edge_above_the_conduction_band_bottom_eV": 0.0, "top_and_bottom_have_opposite_spins": false}, "structure": {"cell": {"a": 8.227, "b": 9.825, "c": 8.111, "beta": 108.6}, "sites": [["Mo", "2a", 0, 0.2311, 0], ["C", "2a", 0.3794, 0.3147, 0.6447], ["C", "2a", 0.5205, 0.3414, 0.5901], ["C", "2a", 0.5885, 0.2274, 0.5338], ["O", "2a", 0.976, 0.3606, 0.8649], ["S", "2a", 0.3149, 0.1504, 0.642], ["S", "2a", 0.498, 0.074, 0.5475], ["Cl", "2a", 0.0367, 0.3264, 0.2758], ["Cl", "2a", 0.2655, 0.4343, 0.7068], ["Cl", "2a", 0.3021, 0.1911, 0.1035], ["Cl", "2a", 0.6033, 0.4997, 0.5924], ["Cl", "2a", 0.7162, 0.1851, 0.9919], ["Cl", "2a", 0.7496, 0.2327, 0.4495], ["Cl", "2a", 0.9839, 0.0349, 0.8289]], "relaxed_in": "r²SCAN+U+rVV10 (U = 2.7 eV on Mo)", "starting_structure": "a measured one from the Crystallography Open Database"}, "ground_state": {"method": "r²SCAN+U+rVV10", "program": "our DFT code", "energy_above_hull_meV_per_atom": 121, "magnetic_order": "ferromagnetic", "kind_of_order_is_decided_in_this_method": false}, "notes_on_the_results": {"notes": ["The remaining notes are on the crystal's structure and ground state.", "Its volume ends 5% smaller than in the measured structure from which it began. The calculation leaves out thermal and zero-point expansion.", "The magnetic order is undecided, since the lowest states are too close to rank with confidence.", "The electrons with a U may settle in several states, and this is the lowest that a search found in this cell.", "The gap in r²SCAN+U+rVV10 may be too narrow, but a U on Mo or W can also open a gap in a crystal that is really a metal."]}, "run_times": {"this_property": ["Our DFT code, r²SCAN+U+rVV10 single point with density of states (28 atoms, 48 k-points, 336-point k-mesh for the density of states, spin-polarised): 4.8 min on 16 vCPUs (AMD EPYC)."]}}